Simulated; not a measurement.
{"formula": "Ca3NiPd6Pt2", "space_group": "R-3m", "property": "Bader charges", "method": {"name": "r²SCAN, with Bader's analysis of the density", "program": "our DFT code", "known_error": "In our tests on over 100 crystals, our DFT code's and VASP's mean charges of an element differed by 0.01 e in the median, and by about 0.3 e at most, in perchlorates, where our DFT code's match a calculation with all the electrons."}, "notes": ["Sites are numbered by element in the order of the structure's list, and are given only where an element's atoms differ by 0.05 e or more.", "A Bader charge is not an oxidation state: in a salt it's usually smaller, and in an alloy it also counts how the atoms share the space.", "Our own script averages the atoms' charges, and gives any maximum of the density on a bond between two like atoms of a non-metal or metalloid to those atoms.", "Electrons between the atoms, as in an electride, count as an atom's unless the density has a maximum there.", "The values leave out spin–orbit coupling.", "The remaining notes are on the crystal's structure and ground state.", "r²SCAN can give a metal moments that are too large, or that the real one lacks, and can choose the wrong order."], "structure": {"cell": {"a": 5.364, "c": 25.816}, "sites": [["Ca", "3a", 0, 0, 0], ["Ca", "6c", 0, 0, 0.1405], ["Ni", "3b", 0, 0, 0.5], ["Pd", "18h", 0.1666, 0.8334, 0.2461], ["Pt", "6c", 0, 0, 0.3325]], "relaxed_in": "r²SCAN", "starting_structure": "a calculated one from the Open Quantum Materials Database"}, "values": {"mean_charges_e": {"Ca": 1.4, "Ni": -0.1, "Pd": -0.49, "Pt": -0.57}, "charges_of_unlike_sites_e": {"Ca1": 1.47, "Ca2": 1.37}, "mean_basin_volumes_Å3": {"Ca": 13.2, "Ni": 14.9, "Pd": 19.6, "Pt": 21.0}}, "ground_state": {"method": "r²SCAN", "program": "our DFT code", "energy_above_hull_meV_per_atom": 108, "magnetic_order": "antiferromagnetic"}, "run_times": {"this_property": ["Our DFT code, r²SCAN single point with Bader charges (24 atoms, 256 k-points, spin-polarised): 1.8 min on 16 vCPUs (Intel Xeon)."]}}